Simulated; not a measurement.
{"formula": "Ti2V2O7", "space_group": "C2/m", "property": "effective masses", "method": {"name": "r²SCAN+U without spin–orbit coupling or phonons, as the bare bands' conductivity masses, averaged over each edge's carriers at 300 K", "program": "The DFT code and BoltzTraP2 26.3.1"}, "notes": ["A carrier's mass is the harmonic mean over directions.", "The distance to the next band is the least at one k-point, among the states within 0.1 eV of the edge.", "The moments are held in their order, which a real crystal may have lost at 300 K. Another order, even of nearly the same energy, can halve or double a heavy mass.", "Values are capped at 50 mₑ. A heavier mass is only rough, and the interpolation's noise can make it far too light.", "These masses can depend strongly on the U, and with the same U two codes differed by a quarter in one of our tests. Real carriers in such a crystal may hop as small polarons, which are left out.", "The remaining notes are on the crystal's structure and ground state.", "In our tests on oxides, the gap in r²SCAN with a U missed measured ones by 0.5 eV on average, and was about as often too wide as too narrow.", "r²SCAN+U can choose the wrong magnetic order, or give one to a crystal that really has none."], "caution": "Some of these results are doubtful; see the notes after them.", "values": {"electron_mass_mₑ": 7.4, "electron_masses_by_direction_mₑ": {"at 13° from the normal to the ab plane": 2.9, "at 13° from a": 22, "along b": "over 50"}, "electron_density_of_states_mass_mₑ": 10, "effective_density_of_conduction_states_at_300_K_per_cm3": 8e+20, "distance_to_the_next_conduction_band_of_its_spin_eV": 0.0, "hole_mass_mₑ": 8.2, "hole_masses_by_direction_mₑ": {"at 8° from a": 4.6, "at 8° from the normal to the ab plane": 13, "along b": 14}, "hole_density_of_states_mass_mₑ": 7.5, "effective_density_of_valence_states_at_300_K_per_cm3": 5.2e+20, "distance_to_the_next_valence_band_of_its_spin_eV": 0.0}, "structure": {"cell": {"a": 6.232, "b": 8.448, "c": 5.125, "beta": 98.85}, "sites": [["Ti", "4i", 0.2598, 0, 0.399], ["V", "4g", 0, 0.3115, 0], ["O", "2c", 0, 0, 0.5], ["O", "4i", 0.4307, 0, 0.7421], ["O", "8j", 0.2334, 0.1845, 0.2061]], "relaxed_in": "r²SCAN+U (U = 1.4 eV on Ti and 1 eV on V)", "starting_structure": "a calculated one from the Alexandria database"}, "ground_state": {"method": "r²SCAN+U", "program": "dft", "energy_above_hull_meV_per_atom": 88, "magnetic_order": "antiferromagnetic"}, "notes_on_the_results": {"notes": ["Electrons: 2.92 mₑ at 13° from the normal to the ab plane, 21.9 at 13° from a and 55 along b, with a harmonic mean of 7.38. Their density-of-states mass, with all bands and valleys, is 10.1 mₑ. At the edge's own wavevector, the next band of its spin lies 0.07 eV higher. Among the states within 0.1 eV of the edge, that vertical distance falls to zero.", "The gap of these bands, 1.49 eV, is well under HSE06's, 2.96, but HSE06 can overstate the gaps of such compounds, so either may be the nearer.", "The magnetic cell is twice as large as the crystal's primitive cell. That folds the bands, so the next band can be the same one, brought from another wavevector."], "on_the_method": {"known_error": "We have no test on magnets or on bands as narrow as its electrons' and holes', whose masses depend strongly on the functional and the U, and whose real carriers often hop as small polarons."}}, "run_times": {"this_property": ["r²SCAN+U single point with band energies, 5 runs (22 atoms, 144 k-points, spin-polarised): from 43 s to 64 s (both of those: bands at 320 k-points) on 16 vCPUs (AMD EPYC), summing to 4.3 min.", "BoltzTraP2, band interpolation and Boltzmann transport (22 atoms, 14 bands, 587 irreducible k-points): 7 s on 4 vCPUs (Intel Xeon).", "Together these used 69 vCPU-minutes."]}}